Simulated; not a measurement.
{"formula": "C7H7CuNO6", "space_group": "C2/c", "property": "effective masses", "method": {"name": "r²SCAN+rVV10 without spin–orbit coupling or phonons, as the bare bands' conductivity masses, averaged over each edge's carriers at 300 K", "program": "The DFT code and BoltzTraP2 26.3.1", "known_error": "We have no test on magnets or on bands as narrow as its electrons' and holes', whose masses depend strongly on the functional, and whose real carriers often hop as small polarons."}, "notes": ["The layers lie in the ab plane.", "A carrier's mass is the harmonic mean over directions.", "The distance to the next band is the least at one k-point, among the states within 0.1 eV of the edge.", "A density-of-states mass is that of one band with both spins which would hold as many carriers.", "The moments are held in their order, which a real crystal may have lost at 300 K. Another order, even of nearly the same energy, can halve or double a heavy mass.", "Values are capped at 50 mₑ. A heavier mass is only rough, and the interpolation's noise can make it far too light.", "The remaining notes are on the crystal's structure and ground state.", "r²SCAN binds monovalent Cu in oxides too weakly against divalent Cu and the metal, by about 0.1 eV for each Cu atom in our test against measurement. So it makes Cu₂O unstable against CuO and Cu, though the real one is stable.", "Without a U, the gap in r²SCAN+rVV10 of a compound with moments on an open d shell can be several times too narrow.", "r²SCAN+rVV10 can choose the wrong magnetic order, or give one to a crystal that really has none."], "caution": "Some of these results are doubtful; see the notes after them.", "values": {"electron_mass_mₑ": 4.6, "electron_masses_by_direction_mₑ": {"at 9° from c": 3.1, "at 9° from the normal to the bc plane": 5.3, "along b": 6.8}, "electron_mass_within_layers_mₑ": 5.6, "electron_density_of_states_mass_mₑ": 2.5, "effective_density_of_conduction_states_at_300_K_per_cm3": 1e+20, "conduction_bottom_at": "Γ", "distance_to_the_next_conduction_band_of_its_spin_eV": 0.06, "distance_to_the_conduction_bottom_of_the_other_spin_eV": 1.08, "hole_mass_mₑ": 13, "hole_masses_by_direction_mₑ": {"along a": 4.8, "normal to the ab plane": "over 50", "along b": "over 50"}, "hole_mass_within_layers_mₑ": 9.3, "hole_density_of_states_mass_mₑ": 9.8, "effective_density_of_valence_states_at_300_K_per_cm3": 7.7e+20, "valence_top_at": "Γ", "distance_to_the_next_valence_band_of_its_spin_eV": 0.0, "distance_to_the_valence_top_of_the_other_spin_eV": 0.27}, "structure": {"cell": {"a": 10.082, "b": 11.804, "c": 6.843, "beta": 105.83}, "sites": [["N", "4e", 0, 0.1606, 0.25], ["H", "4e", 0, 0.8343, 0.25], ["H", "8f", -0.0773, 0.4056, 0.8874], ["H", "8f", 0.1096, 0.2746, 0.6004], ["H", "8f", 0.1959, 0.1532, 0.2147], ["Cu", "4e", 0, 0.3376, 0.25], ["C", "4e", 0, 0.926, 0.25], ["C", "8f", 0.1108, 0.1028, 0.2336], ["C", "8f", 0.1167, 0.0148, 0.7389], ["C", "8f", 0.2438, 0.0778, 0.7297], ["O", "8f", 0.0406, 0.3342, 0.5428], ["O", "8f", 0.1444, 0.4761, 0.2484], ["O", "8f", 0.2345, 0.1825, 0.7005]], "relaxed_in": "r²SCAN+rVV10", "starting_structure": "a measured one from the Crystallography Open Database"}, "ground_state": {"method": "r²SCAN+rVV10", "program": "dft", "energy_above_hull_meV_per_atom": 157, "magnetic_order": "ferromagnetic", "kind_of_order_is_decided_in_this_method": false}, "notes_on_the_results": {"notes": ["Holes, whose edge lies at Γ: 4.81 mₑ along a, 67 normal to the ab plane and 160 along b, with a harmonic mean of 13.1. Within the layers the mass runs from 4.81 mₑ along a to 160 along b, with a harmonic mean of 9.35, or 8.78 with the heavier counted as 50. Their density-of-states mass, that of one band with both spins which would hold as many carriers as all their valleys do, is 9.81 mₑ. At the edge's own wavevector, the next band of its spin lies 0.08 eV lower. Among the states within 0.1 eV of the edge, that vertical distance falls to zero. The other spin's edge lies about 0.27 eV lower.", "The gap of these bands, 1.59 eV, is well under HSE06's, 4.21, but HSE06 can overstate the gaps of such compounds, so either may be the nearer.", "The remaining notes are on the crystal's structure and ground state.", "Its volume ends 10% smaller than in the measured structure from which it began. The calculation leaves out thermal and zero-point expansion.", "The magnetic order is undecided, since the lowest states are too close to rank with confidence.", "The gap depends on the order: in r²SCAN+rVV10 and on the same k-points, another state, with opposed spins and no net moment, has a gap that is 0.14 eV wider."]}, "run_times": {"this_property": ["r²SCAN+rVV10 single point with band energies, 4 runs (44 atoms, 96 k-points, spin-polarised): from 31 s (bands at 46 k-points) to 99 s (bands at 270 k-points) on 16 vCPUs (AMD EPYC), summing to 4.6 min.", "BoltzTraP2, band interpolation and Boltzmann transport (44 atoms, 10 bands, 288 irreducible k-points): 8 s on 4 vCPUs (AMD EPYC).", "Together these used 74 vCPU-minutes."]}}